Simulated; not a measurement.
{"formula": "C15H11F3N2O2Pd", "space_group": "Cc", "property": "electric field gradients and quadrupole couplings", "method": {"name": "r²SCAN+rVV10", "program": "dft", "known_error": "In our tests on 74 crystals, 83 quadrupole couplings of various elements lay typically 10% from the measured ones, and within 25% four times in five, though small ones can be far off."}, "notes": ["The gradients are for atoms at rest. Vzz is the tensor's principal value of largest size. A coupling is the size of eQVzz/h, for the isotope's tabulated quadrupole moment Q (Stone, IAEA, INDC(NDS)-0833, 2021). A site's number counts its element's sites in the structure's order.", "Our tests had no ²H, and no ¹⁴N in a molecule. Where water or a CH₃, NH₃ or NH₄ group turns, a measured coupling is an average, and can be far smaller.", "The remaining notes are on the crystal's structure and ground state.", "In a crystal of molecules, the gap in r²SCAN+rVV10 was typically 35 to 45% narrower than by G₀W₀ in our tests."], "caution": "Some of these results are doubtful; see the notes after them.", "structure": {"cell": {"a": 22.145, "b": 4.59, "c": 14.1, "beta": 99.25}, "sites": [["N", "4a", -0.0009, 0.1176, -0.0028], ["N", "4a", 0.0815, 0.3384, 0.3375], ["H", "4a", 0.023, 0.3969, 0.6673], ["H", "4a", 0.0771, 0.0951, 0.561], ["H", "4a", 0.1382, 0.1423, 0.715], ["H", "4a", 0.1754, 0.1556, 0.8364], ["H", "4a", 0.1958, 0.1185, 0.2564], ["H", "4a", 0.284, 0.1917, 0.8019], ["H", "4a", 0.3172, 0.1809, 0.4267], ["H", "4a", 0.3554, 0.5128, 0.037], ["H", "4a", 0.3601, 0.4403, 0.7216], ["H", "4a", 0.4095, 0.1625, 0.1559], ["H", "4a", 0.4698, 0.3248, 0.7631], ["Pd", "4a", 0.0412, 0.3841, 0.916], ["C", "4a", 0.0283, 0.075, 0.5594], ["C", "4a", 0.1146, 0.1822, 0.308], ["C", "4a", 0.1585, 0.011, 0.7764], ["C", "4a", 0.1589, 0.3361, 0.0528], ["C", "4a", 0.228, 0.2562, 0.0681], ["C", "4a", 0.3319, 0.135, 0.8206], ["C", "4a", 0.3507, 0.073, 0.3906], ["C", "4a", 0.375, 0.2751, 0.775], ["C", "4a", 0.4044, 0.4863, 0.0448], ["C", "4a", 0.4128, 0.1407, 0.4146], ["C", "4a", 0.4347, 0.2907, 0.1108], ["C", "4a", 0.4373, 0.3515, 0.4874], ["C", "4a", 0.4371, 0.2091, 0.7986], ["C", "4a", 0.4566, -0.0001, 0.3681], ["C", "4a", 0.4976, 0.2576, 0.1183], ["O", "4a", 0.1322, 0.243, 0.9724], ["O", "4a", 0.1386, 0.4691, 0.1163], ["F", "4a", 0.2363, -0.0347, 0.0725], ["F", "4a", 0.2545, 0.3542, 0.9943], ["F", "4a", 0.2594, 0.369, 0.149]], "relaxed_in": "r²SCAN+rVV10", "starting_structure": "a measured one from the Crystallography Open Database"}, "values": {"sites": {"N1": {"Vzz_1e21_V_per_m2": -3.53, "asymmetry": 0.28, "Vzz_axis": "at 56° to its shortest bond (to C)", "isotope": "14N", "quadrupole_coupling_size_MHz": 1.74, "highest_NQR_line_MHz": 1.43}, "N2": {"Vzz_1e21_V_per_m2": -4.21, "asymmetry": 0.08, "Vzz_axis": "towards a neighbouring C", "isotope": "14N", "quadrupole_coupling_size_MHz": 2.08, "highest_NQR_line_MHz": 1.6}, "H1": {"Vzz_1e21_V_per_m2": 2.87, "asymmetry": 0.06, "isotope": "2H", "quadrupole_coupling_size_MHz": 0.198, "highest_NQR_line_MHz": 0.151}, "H2": {"Vzz_1e21_V_per_m2": 2.82, "asymmetry": 0.06, "isotope": "2H", "quadrupole_coupling_size_MHz": 0.195, "highest_NQR_line_MHz": 0.149}, "H3": {"Vzz_1e21_V_per_m2": 2.68, "asymmetry": 0.03, "isotope": "2H", "quadrupole_coupling_size_MHz": 0.185, "highest_NQR_line_MHz": 0.14}, "H4": {"Vzz_1e21_V_per_m2": 2.69, "asymmetry": 0.03, "isotope": "2H", "quadrupole_coupling_size_MHz": 0.186, "highest_NQR_line_MHz": 0.141}, "H5": {"Vzz_1e21_V_per_m2": 2.76, "asymmetry": 0.04, "isotope": "2H", "quadrupole_coupling_size_MHz": 0.191, "highest_NQR_line_MHz": 0.145}, "H6": {"Vzz_1e21_V_per_m2": 2.94, "asymmetry": 0.07, "isotope": "2H", "quadrupole_coupling_size_MHz": 0.203, "highest_NQR_line_MHz": 0.156}, "H7": {"Vzz_1e21_V_per_m2": 2.87, "asymmetry": 0.07, "isotope": "2H", "quadrupole_coupling_size_MHz": 0.198, "highest_NQR_line_MHz": 0.152}, "H8": {"Vzz_1e21_V_per_m2": 2.89, "asymmetry": 0.08, "isotope": "2H", "quadrupole_coupling_size_MHz": 0.2, "highest_NQR_line_MHz": 0.154}, "H9": {"Vzz_1e21_V_per_m2": 2.92, "asymmetry": 0.06, "isotope": "2H", "quadrupole_coupling_size_MHz": 0.202, "highest_NQR_line_MHz": 0.155}, "H10": {"Vzz_1e21_V_per_m2": 2.8, "asymmetry": 0.04, "isotope": "2H", "quadrupole_coupling_size_MHz": 0.193, "highest_NQR_line_MHz": 0.147}, "H11": {"Vzz_1e21_V_per_m2": 2.88, "asymmetry": 0.06, "isotope": "2H", "quadrupole_coupling_size_MHz": 0.199, "highest_NQR_line_MHz": 0.152}, "Pd": {"Vzz_1e21_V_per_m2": null}, "C1": {"Vzz_1e21_V_per_m2": 3.11, "asymmetry": 0.95}, "C2": {"Vzz_1e21_V_per_m2": -3.91, "asymmetry": 0.03}, "C3": {"Vzz_1e21_V_per_m2": 2.38, "asymmetry": 0.13}, "C4": {"Vzz_1e21_V_per_m2": 2.92, "asymmetry": 0.28}, "C5": {"Vzz_1e21_V_per_m2": -4.55, "asymmetry": 0.02}, "C6": {"Vzz_1e21_V_per_m2": 2.65, "asymmetry": 0.19}, "C7": {"Vzz_1e21_V_per_m2": 2.83, "asymmetry": 0.23}, "C8": {"Vzz_1e21_V_per_m2": 3.17, "asymmetry": 0.11}, "C9": {"Vzz_1e21_V_per_m2": 2.71, "asymmetry": 0.12}, "C10": {"Vzz_1e21_V_per_m2": 1.98, "asymmetry": 0.57}, "C11": {"Vzz_1e21_V_per_m2": 3.85, "asymmetry": 0.02}, "C12": {"Vzz_1e21_V_per_m2": -2.86, "asymmetry": 0.85}, "C13": {"Vzz_1e21_V_per_m2": 2.71, "asymmetry": 0.06}, "C14": {"Vzz_1e21_V_per_m2": 3.13, "asymmetry": 0.42}, "C15": {"Vzz_1e21_V_per_m2": 2.8, "asymmetry": 0.09}, "O1": {"Vzz_1e21_V_per_m2": 10.1, "asymmetry": 0.98, "isotope": "17O", "quadrupole_coupling_size_MHz": 6.28, "highest_NQR_line_MHz": 1.67}, "O2": {"Vzz_1e21_V_per_m2": -14.4, "asymmetry": 0.17, "isotope": "17O", "quadrupole_coupling_size_MHz": 8.9, "highest_NQR_line_MHz": 2.65}, "F1": {"Vzz_1e21_V_per_m2": 27.2, "asymmetry": 0.04}, "F2": {"Vzz_1e21_V_per_m2": 27.1, "asymmetry": 0.04}, "F3": {"Vzz_1e21_V_per_m2": 27.0, "asymmetry": 0.06}}}, "ground_state": {"method": "r²SCAN+rVV10", "program": "dft", "energy_above_hull_meV_per_atom": 303, "magnetic_order": "none"}, "notes_on_the_results": {"notes": ["In 10²¹ V/m², Vzz comes out as +5.05 (asymmetry 0.22) at Pd. That isn't given as a value, since it's what is left of large parts that cancel, on which our codes have disagreed.", "By Löwdin's projections, N1's p orbital along the axis of Vzz holds 1.45 electrons, and the two across it 1.23 each on average; N2's p orbital along the axis of Vzz holds 1.43 electrons, and the two across it 1.21 each on average. These counts move charge from anions to cations, so they compare only between sites with like neighbours, and to about 0.03 electron. In our tests such counts followed large changes of a gradient, but not always those of about 10%.", "Where the asymmetry is near 1, Vzz's sign and axis say little.", "The remaining notes are on the crystal's structure and ground state.", "The crystal's relaxation moved far from the starting structure.", "Its volume ends 7% smaller than in the measured structure from which it began. The calculation leaves out thermal and zero-point expansion."]}, "run_times": {"this_property": ["r²SCAN+rVV10 single point with electric field gradients (68 atoms, 60 k-points): 33 s on 16 vCPUs (Intel Xeon).", "r²SCAN+rVV10 single point (68 atoms, 60 k-points): 72 s on 16 vCPUs (Intel Xeon).", "Together these used 28 vCPU-minutes."]}}